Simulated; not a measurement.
{"formula": "NbMn3Ga2C2", "space_group": "P3m1", "property": "magnetic moments under pressure", "method": {"name": "r²SCAN, from cells of slightly less and more volume with the shape and atoms relaxed, at 0 K", "program": "dft", "known_error": "In our tests of r²SCAN on three strongly magnetic metals, the net moment's fall with pressure was within 12% of the measured one in two of them, but three times too small in YFe₂, and in 29 crystals whose d ln m/d ln V was 1 or more, another meta-GGA found no magnetic order in half, and typically differed by a factor of two in the rest."}, "notes": ["r²SCAN can give V, Cr or Mn moments that are too large, or that the real metal lacks, and may then make it far too soft. In one test, on ten metals in which a third or more of the atoms were of those elements and had at least 1 μB, three bulk moduli were 24 to 43% below the measured ones, and the rest within 18%.", "The remaining notes are on the crystal's structure and ground state.", "r²SCAN can give a metal moments that are too large, or that the real one lacks, and can choose the wrong order."], "caution": "The crystal's structure or ground state is in some doubt; see the notes after the results.", "values": {"log_moment_slope_with_log_volume": 1.0, "hydrostatic_bulk_modulus_GPa": 147}, "structure": {"cell": {"a": 2.99, "c": 12.725}, "sites": [["Nb", "1a", 0, 0, 0], ["Mn", "1a", 0, 0, 0.3363], ["Mn", "1b", "1/3", "2/3", 0.4976], ["Mn", "1b", "1/3", "2/3", 0.8169], ["Ga", "1a", 0, 0, 0.6578], ["Ga", "1b", "1/3", "2/3", 0.1749], ["C", "1c", "2/3", "1/3", 0.4168], ["C", "1c", "2/3", "1/3", 0.8994]], "relaxed_in": "r²SCAN", "starting_structure": "a calculated one from the Open Quantum Materials Database"}, "ground_state": {"method": "r²SCAN", "program": "dft", "energy_above_hull_meV_per_atom": 72, "magnetic_order": "antiferromagnetic", "kind_of_order_is_decided_in_this_method": false}, "notes_on_the_results": {"notes": ["With 2% less and more volume (steps of 0.02 in ln V), and the shape and atoms relaxed, in the same magnetic order, the pressure changes by +3.11 and −2.77 GPa, which is a bulk modulus of 147 GPa. Each 1% of volume changes a by 0.35% and c by 0.30%.", "The integral of the spin density's size, which is 1.21 μB per atom, changes by −1.95% when squeezed and by +2.05% when stretched, so d ln m/d ln V is 1.00.", "The remaining notes are on the crystal's structure and ground state.", "The magnetic order is undecided, since the lowest states are too close to rank with confidence."]}, "run_times": {"this_property": ["r²SCAN relaxation in a fixed cell, 5 runs (16 atoms, 576 k-points, spin-polarised): from 12 s (1 step) to 1.7 min (4 steps) on 16 vCPUs, summing to 3.5 min."]}}